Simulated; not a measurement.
{"formula": "Zr3Ga", "space_group": "Pm-3n", "property": "magnetic moments under pressure", "method": {"name": "r²SCAN, from cells of slightly less and more volume with the shape and atoms relaxed, at 0 K", "program": "dft", "known_error": "In our tests of r²SCAN on three strongly magnetic metals, the net moment's fall with pressure was within 12% of the measured one in two of them, but three times too small in YFe₂, and in 29 crystals whose d ln m/d ln V was 1 or more, another meta-GGA found no magnetic order in half, and typically differed by a factor of two in the rest."}, "caution": "The crystal's structure or ground state is in some doubt; see the notes after the results.", "structure": {"cell": {"a": 5.5}, "sites": [["Zr", "6c", 0.25, 0, 0.5], ["Ga", "2a", 0, 0, 0]], "relaxed_in": "r²SCAN", "starting_structure": "a calculated one from the Alexandria database"}, "values": {"log_moment_slope_with_log_volume": -7.25, "hydrostatic_bulk_modulus_GPa": 103}, "ground_state": {"method": "r²SCAN", "program": "dft", "energy_above_hull_meV_per_atom": 73, "magnetic_order": "ferromagnetic", "kind_of_order_is_decided_in_this_method": false}, "notes_on_the_results": {"notes": ["With 2% less and more volume (steps of 0.02 in ln V), and the shape and atoms relaxed, in the same magnetic order, the pressure changes by +2.14 and −1.99 GPa, which is a bulk modulus of 103 GPa.", "The integral of the spin density's size, which is 0.07 μB per atom, changes by +13.55% when squeezed and by −15.46% when stretched, so d ln m/d ln V is −7.25. The net moment changes by +0.038 and −0.042 μB per formula unit.", "The remaining notes are on the crystal's structure and ground state.", "Another structure of this formula, one from the Materials Project in space group Pm-3m, lies 26 meV per atom below the crystal.", "The magnetic order is undecided, since a rougher run with opposed spins, which are slight within the atomic spheres, ended near or below parallel spins and wasn't followed up. DFT often gives a metal weak moments that the real one lacks, so this one's may not be real."]}, "run_times": {"this_property": ["r²SCAN relaxation in a fixed cell, 3 runs (8 atoms, 9×9×9 k-mesh, spin-polarised, 1 step): 9 to 17 s each on 16 vCPUs, summing to 37 s."]}}